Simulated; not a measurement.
{"formula": "Ca2RhIr3Ga4", "space_group": "P-4m2", "property": "optical response and colour of a metal", "method": {"name": "r²SCAN", "program": "dft", "known_error": "In our tests on 21 metals, its reflectance near 633 nm missed the measured one by 4 percentage points in the median, but by 19 to 28 in copper, TiN and AuAl₂, and in an earlier test by 38 in VN."}, "notes": ["The spectrum is that of independent particles, without local fields or spin–orbit coupling. The free electrons' damping isn't calculated, but taken as 0.1 eV. The transitions between bands are smeared by 0.1 eV, and their lifetimes, which would smooth peaks and dips, are left out.", "A reflectance is a flat surface's at normal incidence, and the colour is that of its mirror reflection in daylight. They and ε are means over polarisations. The film is free-standing and has that mean ε, and the sunlight is AM1.5G. The sphere is far smaller than the wavelength, and a value for a range is a mean over photon energy.", "The lowest plasmon is taken as the first energy at which ε₁ rises through zero with an ε₂ under 2, or under 5 if that zero is sharp. The strongest peak of energy loss can lie far higher. Over 8 eV ε₁ often grazes zero, so the plasmon can be many eV wide, and another zero could have counted. Its energy hasn't been tested against measurement."], "values": {"unscreened_plasma_energy_of_free_electrons_eV": 3.84, "least_unscreened_plasma_energy_over_polarisations_eV": 2.65, "polarisation_of_plasmon_and_onset": "across c", "lowest_plasmon_eV": 13.73, "interband_onset_eV": null, "reflectance_percent": {"450 nm": 58, "550 nm": 61, "633 nm": 61, "650 nm": 61}, "permittivity_at_633_nm": {"ε1": -4.7, "ε2": 24}, "interband_ε2": {"0.5 eV": 66, "0.75 eV": 49, "1 eV": 33, "1.25 eV": 26, "1.5 eV": 28, "2 eV": 23, "3 eV": 11, "5 eV": 4.7}, "plasmonic_quality_−ε1/ε2_at_633_nm": 0.2, "colour_CIELAB": {"L*": 82, "a*": -1, "b*": 2, "C*": 2}, "sunlight_absorbed_by_an_opaque_piece_percent": 38, "daylight_through_a_10_nm_film_percent": 21, "width_of_hyperbolic_range_eV": 0.0, "absorption_of_a_small_sphere_in_water_um2_per_um3": {"400 to 700 nm": 17, "700 to 1350 nm": 5.0}, "mean_interband_ε2_from_800_to_2500_nm": 38}, "structure": {"cell": {"a": 4.246, "c": 10.065}, "sites": [["Ca", "2g", 0, 0.5, 0.2394], ["Rh", "1a", 0, 0, 0], ["Ir", "1b", 0.5, 0.5, 0], ["Ir", "2g", 0, 0.5, 0.6296], ["Ga", "1c", 0.5, 0.5, 0.5], ["Ga", "1d", 0, 0, 0.5], ["Ga", "2g", 0, 0.5, 0.8746]], "relaxed_in": "r²SCAN", "starting_structure": "a calculated one from the Alexandria database"}, "ground_state": {"method": "r²SCAN", "program": "dft", "energy_above_hull_meV_per_atom": 0, "magnetic_order": "none"}, "notes_on_the_results": {"notes": ["The free electrons' plasma energy is 3.84 eV (4.3 across c and 2.6 along c). The plasmon is given for light polarised across c, where the crystal conducts best. That polarisation's ε₁ first rises through zero at 1.30 eV, but with an ε₂ of 21 that is too damped to count as a plasmon. The lowest zero that is sharp, or has little loss, is the plasmon at 13.73 eV. By axis, the lowest plasmons are: none under 8 eV (a zero at 1.30 eV is too damped) across c and 6.70 eV (a zero at 0.29 eV is too damped) along c.", "For light polarised across c, the ε₂ of the transitions between bands is already over 1 at 0.3 eV, the lowest energy that is looked at, so no onset is given. A clear window, in which it stays under 1 just above the plasmon, is looked for only where the plasmon lies under 5 eV.", "At 633 nm, depending on the polarisation, it reflects 59% across c and 63% along c, a contrast of 3 points by the unrounded values.", "The absorption of a small sphere of it in water has no strong, clear peak between 0.5 and 5 eV, but rises to 84 μm² per μm³ by 5 eV. The sphere's plasmon needs ε₁ near −3.5 and a small ε₂.", "From 5.49 eV to 6.69 eV, ε₁ is negative for one polarisation and positive for another, and that is the widest of several such stretches. But to count as hyperbolic it has to be larger in size than ε₂ in both, and no such range is 0.05 eV wide. Within that stretch it comes nearest at 5.61 eV, where ε is 0.62 + 3.5i across c and −0.83 + 4.7i along c."]}, "run_times": {"this_property": ["r²SCAN single point with independent-particle optics (10 atoms, 294 k-points, 147-point k-mesh for the optics, 156 bands, k·p interpolation between the k-points): 1.8 min on 4 vCPUs (AMD EPYC)."]}}